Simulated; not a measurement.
{"formula": "Ca2Au6In3", "space_group": "Cmmm", "property": "Bader charges", "method": {"name": "r²SCAN, with Bader's analysis of the density", "program": "our DFT code", "known_error": "In our tests on over 100 crystals, our DFT code's and VASP's mean charges of an element differed by 0.01 e in the median, and by about 0.3 e at most, in perchlorates, where our DFT code's match a calculation with all the electrons."}, "notes": ["Sites are numbered by element in the order of the structure's list, and are given only where an element's atoms differ by 0.05 e or more.", "A Bader charge is not an oxidation state: in a salt it's usually smaller, and in an alloy it also counts how the atoms share the space.", "Our own script averages the atoms' charges, and gives any maximum of the density on a bond between two like atoms of a non-metal or metalloid to those atoms.", "Electrons between the atoms, as in an electride, count as an atom's unless the density has a maximum there.", "The values leave out spin–orbit coupling."], "values": {"mean_charges_e": {"Ca": 1.44, "Au": -0.77, "In": 0.58}, "charges_of_unlike_sites_e": {"Au1": -0.81, "Au2": -0.75, "In1": 0.36, "In2": 0.69}, "mean_basin_volumes_Å3": {"Ca": 13.2, "Au": 26.2, "In": 21.7}}, "structure": {"cell": {"a": 9.431, "b": 13.297, "c": 3.967}, "sites": [["Ca", "4g", 0.1981, 0, 0], ["Au", "4j", 0, 0.1095, 0.5], ["Au", "8q", 0.1971, 0.3445, 0.5], ["In", "2c", 0.5, 0, 0.5], ["In", "4i", 0, 0.2654, 0]], "relaxed_in": "r²SCAN", "starting_structure": "a calculated one from the Alexandria database"}, "ground_state": {"method": "r²SCAN", "program": "our DFT code", "energy_above_hull_meV_per_atom": 109, "magnetic_order": "none"}, "run_times": {"this_property": ["Our DFT code, r²SCAN single point with Bader charges (11 atoms, 360 k-points): 98 s on 4 vCPUs (Intel Xeon)."]}}